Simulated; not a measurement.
{"compound": "Si6O7Cl10", "formula": "Cl10O7Si6", "g_per_mol": 635.0, "smiles": "Cl[Si]1(Cl)O[Si](Cl)(Cl)O[Si]2(Cl)O[Si](Cl)(Cl)O[Si](Cl)(Cl)O[Si](Cl)(O1)O2", "crystal": "The start is a measured structure (at 203 K, Binnewies and Magull, 2002, Zeitschrift f\\\"ur Kristallographie - New Crystal Structures 217 325; COD 8100735). As it's used here, it's in P2_1/m and is made of molecules, with 2 Cl10O7Si6 in a primitive cell.", "method": "Plane-wave PAW DFT in VASP 6.6.1, at 520 eV, without spin–orbit coupling. rev-vdW-DF2 relaxed the crystal, with its cell and in its starting symmetry unless a mode at Γ proved clearly unstable, and the free molecule. r²SCAN-D4, r²SCAN+rVV10 and, in all but the dearest crystals, PBE0-D4 are single points on those structures. The compound is taken to stay this crystal and to evaporate whole: melting, other crystal forms, the loss of a ligand and decomposition weren't calculated, so a value doesn't show that it can be sublimed. Each molecule is in a cube that keeps it over 9 Å from its images, with a dipole correction. The crystal's k-mesh is 3×2×1 for its energies, in a primitive cell of 6.0×8.2×20.7 Å. PBE0's exact exchange is cut off at 7 Å in both phases. No larger or smaller molecule was tried in the vapour. Its vibrations weren't calculated, so it has no vapour pressure, and the crystal's stability is untested.", "known_errors": ["In a check against measurements, rev-vdW-DF2 met our marks for enthalpies and temperatures, but missed our mark for changes between like compounds. They're mostly halides, carbonyls, cyclopentadienyls and β-diketonates, with no amide or alkoxide. Some vibrations, single points and gases' shapes were redone after its first scores.", "On 69 measured crystals the enthalpy's mean error was 13% in rev-vdW-DF2, 13% in r²SCAN-D4, 19% in r²SCAN+rVV10 and 11% in PBE0-D4, with biases of +8%, +3%, +17% and +3%. Part of that is the measurements', as two of one compound differ by 13% on average, in the 39 that have several. In rev-vdW-DF2 the change between 92 like pairs was off by 14 kJ/mol (81% of its mean size), with the right sign in 40 of the 53 changes of 10 kJ/mol or more.", "On 29, the kelvins at which a measured pressure is reached were off by 8%, 12%, 8% and 12%, in that order of methods, and the pressures by a mean 1.0, 1.6, 1.0 and 1.7 powers of ten. For the 16 metal-organics, hypothetical packings included, log10 of the calculated pressure over the measured one averaged +1.2, +1.9, +0.1 and +2.4, and 9 M(acac)3's entropies of sublimation were 12 to 20% too high, which r²SCAN+rVV10's high enthalpies offset.", "Hypothetical packings were off by 24% in 25 enthalpies and 15% in 6 temperatures, in rev-vdW-DF2. The worst temperature, ZrBr4's, was off by -44%.", "A second DFT program, our DFT code, repeated 44 early crystals' static energies on the same structures. It differed by a mean 1.5% in r²SCAN+rVV10, but was always lower in rev-vdW-DF2: by 4 to 7% for compounds with carbon, and by up to 18% for halides.", "In small crystals, 680 eV (six tested) or finer grids (five) moved the static energies by 0.6% at most. Another 3 Å on the least vacuum and the mesh's least repeat (eleven) moved them by up to 0.3%, or 2% in SbI3. A larger cell for the vibrations moved six crystals' entropies by up to 1.6%, and their lowest optical modes by up to 7%, but in 39 whose first cell had forces of over 0.04 eV/Å it moved the entropy by up to 6%, and in 17 of those a low mode by 10 to 58%. ", "For a random 30 early molecules of over 35 atoms, a longer search of the gas's shapes, from another seed, gained at most 0.6 kJ/mol (0.3% of the static energy). "], "spin": {"net_unpaired_electrons": "0", "about": "No other spin of the crystal's own molecule was calculated."}, "sublimation": [{"change": "Si6O7Cl10, crystal → Si6O7Cl10, gas", "static_energy_kJ_per_mol": {"rev-vdW-DF2": 143.5, "r²SCAN-D4": 138.5, "r²SCAN+rVV10": 148.5, "PBE0-D4": 165.3, "range": "26.8 kJ/mol, 18% of their mean size"}, "enthalpy_at_298_K_kJ_per_mol_guessed_as_2RT_less": {"rev-vdW-DF2": 138.5, "r²SCAN-D4": 133.6, "r²SCAN+rVV10": 143.5, "PBE0-D4": 160.3, "range": "26.7 kJ/mol, 19% of their mean size"}}], "parts_of_the_first_static_energy_kJ_per_mol": {"parting_the_rigid_molecules_in_rev-vdW-DF2": 149.7, "their_relaxing_in_the_gas_in_rev-vdW-DF2": -6.2, "the_D4_term_of_r²SCAN-D4": 100.4, "the_D4_term_of_PBE0-D4": 194.4}, "in_rev-vdW-DF2": {"mean_bonds_Å": {"measured": {"Si–Cl": 2.005, "Si–O": 1.598}, "relaxed_crystal": {"Si–Cl": 2.031, "Si–O": 1.623}, "gas": {"Si–Cl": 2.027, "Si–O": 1.627}}, "crystal": {"density_g_per_cm3": 2.122, "short_contacts_between_molecules_Å": {"Cl···Si": 3.82, "Cl···Cl": 3.54, "Cl···O": 3.51}, "space_group": "P2_1/m", "hall_symbol": "-P 2yb", "cell_Å_and_degrees": [5.968, 20.708, 8.152, 90.0, 99.379, 90.0], "fractional_sites": "Cl 0.8322 0.9550 0.8024; Cl 0.3429 0.8968 0.9482; Cl 0.6687 0.9566 0.3448; Cl 0.1577 0.8837 0.4844; Cl 0.5109 0.7500 0.6772; Cl 0.2895 0.7500 0.2248; Si 0.0039 0.8834 0.9402; Si 0.8734 0.8815 0.3101; Si 0.7774 0.7500 0.8661; Si 0.6324 0.7500 0.2302; O 0.9420 0.8858 0.1260; O 0.9325 0.8139 0.8543; O 0.7402 0.8139 0.3281; O 0.6825 0.7500 0.0414"}, "gas": {"Si6O7Cl10": {"search": "The learned potential OrbMol-v2 relaxed 8 shaken starts, with any groups turned, and no other isomer tried. DFT relaxed the shape that it has in the crystal's start, and the potential's lowest. They ended within 0.3 kJ/mol.", "dipole_D": 0.09, "structure_Å": "Cl -0.965 -2.787 -3.502; Cl -2.490 -4.123 -0.854; Cl -2.277 3.961 0.289; Cl -3.673 1.964 2.565; Cl 2.894 -2.734 -2.260; Cl 2.622 -4.053 0.791; Cl 1.582 4.014 1.531; Cl 1.439 2.033 4.210; Cl -2.000 1.145 -2.729; Cl 3.187 1.215 -1.060; Si -1.138 -2.753 -1.476; Si -2.103 2.214 1.315; Si 1.852 -2.713 -0.514; Si 0.887 2.255 2.277; Si -1.319 0.314 -1.015; Si 1.655 0.354 -0.058; O 0.300 -3.103 -0.802; O -0.737 2.234 2.197; O -1.632 -1.281 -0.991; O -2.069 0.966 0.271; O 1.935 -1.233 0.157; O 1.498 1.015 1.419; O 0.288 0.572 -0.918"}}}, "run_times": ["r²SCAN single point on a molecule, to choose its spin, in VASP (23 atoms): 76 s on 16 vCPUs (AMD EPYC).", "rev-vdW-DF2 relaxation of a crystal and its cell in VASP (46 atoms): 703 s on 16 vCPUs (AMD EPYC).", "single points on a crystal, up to r²SCAN+rVV10, in VASP (46 atoms): 411 s on 16 vCPUs (AMD EPYC).", "single points on a crystal, up to PBE0, in VASP (46 atoms): 3,600 s on 16 vCPUs (AMD EPYC).", "rev-vdW-DF2 single point on a molecule in its crystal's shape, in VASP (23 atoms): 140 s on 16 vCPUs (AMD EPYC).", "a search of a molecule's shapes, with the learned potential OrbMol-v2 (23 atoms): 29 s on 8 vCPUs (AMD EPYC).", "rev-vdW-DF2 relaxation of a molecule in VASP, 2 runs (23 atoms): 738 to 1,478 s each on 16 vCPUs (AMD EPYC).", "single points on a molecule, up to r²SCAN+rVV10, in VASP (23 atoms): 393 s on 16 vCPUs (AMD EPYC).", "single points on a molecule, up to PBE0, in VASP (23 atoms): 215 s on 16 vCPUs (AMD EPYC)."]}